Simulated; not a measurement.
{"formula": "YPtAu", "space_group": "Cmcm", "property": "Mössbauer parameters", "of": {"nucleus": "197Au"}, "method": {"name": "r²SCAN", "program": "dft", "known_error": "Those of linear gold(I) were 11 to 38% too small, and those of square-planar gold(III) up to 1.9 mm/s off, most of all where the measured one is near zero."}, "notes": ["Spin–orbit coupling is left out, which can move the gradients at and beside Pt and Au. In our tests it moved some heavy elements' by next to nothing, and Bi's in Bi₂Se₃ by over half.", "The line was fitted to shifts from −1.47 to +2.45 mm/s, so one outside that range may be further off."], "structure": {"cell": {"a": 3.679, "b": 17.412, "c": 3.883}, "sites": [["Y", "4c", 0, 0.1136, 0.25], ["Pt", "4c", 0, 0.4474, 0.25], ["Au", "4c", 0, 0.2881, 0.25]], "relaxed_in": "r²SCAN", "starting_structure": "a calculated one from the Alexandria database"}, "values": {"sites": {"Au": {"isomer_shift_mm_per_s": null, "quadrupole_splitting_mm_per_s": -1.88, "Vzz_1e21_V_per_m2": -17.7, "asymmetry": 0.05, "Vzz_axis": "along b (along its bonds to Pt and Y)"}}}, "ground_state": {"method": "r²SCAN", "program": "dft", "energy_above_hull_meV_per_atom": 33, "magnetic_order": "none"}, "notes_on_the_results": {"notes": ["The parameters are for atoms at rest. Velocities are for the γ ray of 77.3 keV. The splitting has the sign of eQVzz, for the ground level's tabulated quadrupole moment Q of +547 mb (Stone, IAEA, INDC(NDS)-0833, 2021).", "At Au the isomer shift comes out as +3.64 mm/s.", "By Löwdin's projections in the DFT code, Au's d orbitals hold 9.69 electrons, and dxy + dx²−y² − (dxz + dyz)/2 − dz² is +0.03, with z along the axis of Vzz. These counts move charge from anions to cations, so they compare only between sites with like neighbours, and to about 0.03 electron. A positive imbalance makes Vzz more positive, but uneven p orbitals, which aren't counted, often outweigh it.", "The isomer shift is against a source in Pt, from the density at the nucleus by a straight line that is fitted to the measured shifts of 12 sites. It misses those by nearly a fifth of their range, so the shift isn't given as a value."]}, "run_times": {"this_property": ["r²SCAN single point with electric field gradients (6 atoms, 3,250 k-points): 1.7 min on 4 vCPUs (Intel Xeon).", "r²SCAN single point with electric field gradients on a coarser k-mesh as a check (6 atoms, 1,600 k-points): 23 s on 4 vCPUs (Intel Xeon).", "r²SCAN single point (6 atoms, 720 k-points): 24 s on 4 vCPUs (AMD EPYC).", "Together these used 9.9 vCPU-minutes."]}}